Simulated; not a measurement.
{"material": "amorphous SiO₂/largely crystalline HfO₂ with an oxide layer of Ge", "family": "dipole layers between amorphous silica and largely crystalline hafnia", "design": {"dopant": "Ge", "codopant": null, "share": 50}, "added_cations_1e14_per_cm2": {"Ge": 7.26}, "method": "Learned potentials made this structure. NEP89 quenched the two films, and PET-MAD relaxed them, and then, with every mass set to 25 u, melted the middle of the stack at 5000 K, held it at 3200 K for 4.5 ps, cooled it to 1400 K in 9 ps and then to 100 K, and relaxed it. r²SCAN at 500 eV (PAW, Γ point, dipole correction) then relaxed it for up to 12 steps, towards 0.12 eV/Å. Atoms tagged 0 stayed where the potentials put them, and those tagged 2 moved as one body. The undoped stacks' and crystalline oxides' values were calculated beforehand in the DFT code, with the same PAW files. A threshold shift is the vacuum step of a blank, which is the same stack with a layer of HfO₂, less this stack's.", "check_against_measurements": "This method missed its check: for six elements, differences between mean shifts were 0.32 V off, where 0.25 was allowed and predicting no change gives 0.44. That supports a large change's direction, and not its size. The other quantities are unchecked. No measured shift was compared for Ge.", "limits": "There is no silicon channel, gate metal or fixed charge, and the layer was put at the interface by hand. The potentials have no explicit long-range electrostatics. PET-MAD's energies favour large dipoles more than r²SCAN's do, so it probably exaggerates differences between layers. The slab's free faces can set its gap. The melt's height is fixed by an assumed volume for each oxide, which the added thickness mostly repeats.", "note": "This is one small glass. Its step scatters from glass to glass by 0.6 to 1.2 V, depending on the layer, so only the mean of many is a prediction. A state's shares are as the DFT code divides it among the atoms, and another division would give other shares.", "zero_of_the_shifts": "The blank only adds HfO₂ to HfO₂, which should shift nothing, yet its vacuum step lies 0.26 ± 0.05 V from that of the stack with no layer, for an unknown cause. So the zero of these shifts is unsure by about that much, and those from the blank were mostly more negative than the measured ones.", "threshold_shift_of_all_cells_V": {"mean": 0.011, "standard_error": 0.078, "cells": 122, "mean_from_the_stack_with_no_layer": 0.277}, "r2SCAN": {"vacuum_step_hafnia_less_silica_eV": -2.591, "slab_gap_eV": 3.739, "highest_filled_state_shares": {"Si": 0.0, "O": 0.97, "Hf": 0.01, "Ge": 0.02}, "lowest_empty_state_shares": {"Si": 0.0, "O": 0.48, "Hf": 0.4, "Ge": 0.12}, "threshold_shift_V": 1.047, "largest_force_left_eV_per_angstrom": 0.066, "dopants": {"Ge": {"effective_coordination_number": 4.19, "oxygen_bond_angstrom": 1.766, "share_of_its_oxygens_on_Si": 0.11, "share_of_its_oxygens_on_Hf": 0.79}}, "Si_O_Si_bridges": 46, "oxygens_on_one_Si": 4, "O_O_bonds": 0}, "structure_from_the_learned_potentials": {"cell_angstrom": [10.5, 10.5, 29.0], "elements": "Si O Si Si Si O O O O Si O O Si O O O O O Si O O Si O O Si Si O Si O Si O O O O Si O O Si O Si O O O Si Si O Si Si Si O Si O O O Si O O O O O O O O Si O O O O O Si O O Hf O Hf O O O O O O Hf O O O Hf Hf O Hf O O Hf Hf Hf O O Hf O Hf O O Hf Hf Hf O Hf O O O Hf O O Hf Hf Hf O O O O O O Hf O O Hf O O O O O O O O O O Hf O O Hf Hf O O O O Ge Ge O Ge O Ge O O O O Ge O O O Ge O Ge O O O Ge O O O", "tags": "000010011100010000011100110110011101101110000110110000111001101111001000221212122212212122222111211121122122221122122121122111222221111112111111111111111111111111111111", "positions_angstrom": [[8.664, 9.329, 6.195], [10.185, 8.838, 6.134], [7.684, 6.596, 6.048], [7.259, 2.282, 8.474], [8.94, 8.574, 11.082], [2.057, 10.131, 6.116], [5.978, 1.662, 7.68], [2.675, 5.481, 11.198], [6.506, 7.367, 14.892], [2.826, 2.379, 9.057], [9.453, 3.037, 5.201], [3.985, 9.291, 7.591], [4.941, 5.082, 6.221], [10.176, 0.187, 9.162], [10.035, 4.465, 7.45], [1.264, 8.725, 8.18], [8.048, 9.364, 7.715], [1.68, 3.224, 8.247], [7.469, 8.053, 8.514], [3.523, 10.372, 12.213], [3.541, 7.326, 9.399], [2.24, 0.557, 11.491], [6.226, 5.941, 5.705], [8.746, 0.332, 5.584], [5.268, 4.418, 9.174], [3.863, 6.465, 10.75], [8.416, 2.32, 7.358], [9.135, 0.836, 10.252], [4.153, 3.258, 9.276], [5.539, 1.998, 6.134], [4.389, 0.881, 5.864], [8.413, 8.276, 16.818], [10.288, 8.253, 10.234], [7.731, 1.31, 9.642], [3.386, 0.126, 6.905], [2.49, 1.857, 10.549], [0.49, 4.975, 9.896], [2.026, 5.938, 6.068], [8.798, 10.17, 11.318], [4.562, 9.181, 11.78], [6.744, 3.714, 9.08], [6.88, 1.986, 5.211], [7.811, 8.13, 5.446], [4.512, 8.522, 8.892], [0.859, 4.606, 8.364], [9.823, 2.112, 10.94], [0.08, 2.354, 12.355], [1.22, 8.806, 6.558], [1.124, 5.083, 11.395], [5.128, 5.47, 10.411], [9.922, 4.499, 5.821], [8.8, 5.603, 5.426], [1.813, 5.718, 7.669], [5.887, 7.891, 8.374], [10.44, 7.377, 13.264], [0.976, 3.688, 12.195], [5.853, 9.296, 12.747], [4.932, 5.23, 7.824], [3.539, 5.602, 5.603], [1.774, 9.865, 10.505], [1.11, 1.081, 12.554], [0.9, 5.006, 5.305], [4.854, 9.457, 10.191], [0.638, 9.398, 9.482], [7.765, 8.04, 10.102], [9.074, 7.9, 12.526], [4.967, 3.49, 5.91], [1.839, 7.519, 5.815], [1.194, 8.411, 13.422], [8.409, 1.913, 5.787], [7.998, 6.759, 7.662], [3.024, 1.074, 8.149], [6.248, 5.187, 22.273], [7.359, 3.437, 21.983], [4.379, 0.128, 19.634], [10.081, 10.434, 21.785], [8.469, 1.725, 16.164], [7.69, 1.688, 23.797], [5.475, 9.82, 15.65], [4.881, 1.684, 23.749], [10.08, 3.43, 21.781], [3.583, 10.434, 23.372], [3.386, 5.193, 20.03], [2.111, 10.433, 21.98], [7.361, 10.439, 21.983], [1.861, 8.884, 18.178], [0.996, 1.684, 22.262], [0.711, 5.216, 20.111], [0.998, 8.684, 22.265], [2.439, 8.685, 23.794], [2.438, 1.687, 23.788], [8.835, 3.434, 23.37], [0.998, 5.183, 22.263], [10.151, 3.269, 19.724], [3.491, 1.868, 19.856], [8.691, 1.89, 19.391], [6.248, 8.688, 22.271], [7.94, 0.007, 18.185], [9.801, 6.932, 19.719], [6.069, 1.599, 20.19], [4.832, 10.437, 21.789], [4.355, 7.137, 19.688], [2.056, 5.241, 18.46], [8.835, 10.436, 23.372], [7.692, 5.185, 23.799], [8.959, 10.222, 16.127], [10.133, 1.685, 23.741], [4.882, 5.186, 23.748], [2.11, 6.934, 21.981], [6.245, 1.687, 22.272], [9.966, 6.944, 14.742], [4.622, 5.547, 15.542], [3.584, 6.933, 23.373], [3.581, 3.434, 23.372], [9.756, 10.491, 19.606], [10.078, 6.933, 21.781], [4.882, 8.684, 23.744], [2.822, 7.019, 18.278], [2.438, 5.184, 23.794], [9.351, 2.56, 13.42], [8.686, 8.75, 19.906], [8.838, 6.934, 23.373], [7.692, 8.69, 23.798], [0.027, 10.226, 15.075], [4.629, 3.45, 19.691], [0.727, 3.576, 18.054], [4.83, 6.934, 21.788], [10.133, 5.182, 23.738], [4.83, 3.434, 21.789], [2.11, 3.436, 21.976], [10.134, 8.679, 23.741], [4.673, 2.603, 15.497], [0.664, 8.531, 19.976], [3.331, 8.823, 19.969], [5.876, 8.731, 20.04], [7.213, 8.59, 18.5], [0.603, 1.541, 20.17], [7.36, 6.938, 21.988], [4.124, 0.695, 16.204], [9.22, 6.351, 16.39], [2.848, 10.462, 14.903], [8.738, 4.646, 19.442], [5.538, 0.826, 17.956], [5.969, 5.307, 19.979], [6.402, 9.095, 14.393], [7.208, 5.03, 18.7], [2.245, 4.461, 16.18], [5.824, 6.556, 16.259], [4.111, 7.601, 11.892], [1.513, 9.369, 14.884], [3.97, 4.27, 17.928], [6.477, 3.343, 18.392], [3.392, 10.095, 17.86], [7.144, 5.486, 16.887], [1.476, 2.88, 16.603], [0.122, 6.461, 17.88], [5.506, 7.42, 17.798], [0.154, 10.122, 17.908], [7.042, 1.604, 18.63], [0.41, 6.158, 12.333], [9.366, 2.834, 15.155], [2.713, 1.884, 17.123], [7.948, 9.816, 14.507], [1.694, 8.349, 16.289], [4.017, 4.029, 16.165], [9.297, 4.45, 15.787], [0.551, 2.326, 15.313], [7.946, 6.741, 18.846]]}, "structure_after_r2SCAN": {"cell_angstrom": [10.5, 10.5, 29.0], "elements": "Si O Si Si Si O O O O Si O O Si O O O O O Si O O Si O O Si Si O Si O Si O O O O Si O O Si O Si O O O Si Si O Si Si Si O Si O O O Si O O O O O O O O Si O O O O O Si O O Hf O Hf O O O O O O Hf O O O Hf Hf O Hf O O Hf Hf Hf O O Hf O Hf O O Hf Hf Hf O Hf O O O Hf O O Hf Hf Hf O O O O O O Hf O O Hf O O O O O O O O O O Hf O O Hf Hf O O O O Ge Ge O Ge O Ge O O O O Ge O O O Ge O Ge O O O Ge O O O", "tags": "000010011100010000011100110110011101101110000110110000111001101111001000221212122212212122222111211121122122221122122121122111222221111112111111111111111111111111111111", "positions_angstrom": [[8.664, 9.329, 6.195], [10.185, 8.838, 6.134], [7.684, 6.596, 6.048], [7.259, 2.282, 8.474], [8.951, 8.57, 11.081], [2.057, 10.131, 6.116], [5.978, 1.662, 7.68], [2.67, 5.489, 11.21], [6.596, 7.268, 14.847], [2.829, 2.382, 9.048], [9.453, 3.037, 5.201], [3.985, 9.291, 7.591], [4.941, 5.082, 6.221], [10.177, 0.167, 9.162], [10.035, 4.465, 7.45], [1.264, 8.725, 8.18], [8.048, 9.364, 7.715], [1.68, 3.224, 8.247], [7.469, 8.053, 8.514], [3.553, 10.373, 12.2], [3.537, 7.332, 9.407], [2.268, 0.548, 11.469], [6.226, 5.941, 5.705], [8.746, 0.332, 5.584], [5.27, 4.417, 9.17], [3.862, 6.463, 10.75], [8.416, 2.32, 7.358], [9.136, 0.824, 10.239], [4.154, 3.258, 9.273], [5.539, 1.998, 6.134], [4.389, 0.881, 5.864], [8.478, 8.165, 16.806], [10.316, 8.254, 10.263], [7.73, 1.305, 9.642], [3.386, 0.126, 6.905], [2.502, 1.858, 10.545], [0.489, 4.954, 9.897], [2.026, 5.938, 6.068], [8.805, 10.165, 11.317], [4.581, 9.173, 11.775], [6.746, 3.712, 9.084], [6.88, 1.986, 5.211], [7.811, 8.13, 5.446], [4.512, 8.522, 8.892], [0.859, 4.606, 8.364], [9.843, 2.099, 10.911], [0.106, 2.32, 12.322], [1.22, 8.806, 6.558], [1.13, 5.051, 11.386], [5.122, 5.466, 10.412], [9.922, 4.499, 5.821], [8.8, 5.603, 5.426], [1.813, 5.718, 7.669], [5.887, 7.891, 8.374], [10.45, 7.339, 13.226], [1.004, 3.655, 12.188], [5.876, 9.268, 12.748], [4.932, 5.23, 7.824], [3.539, 5.602, 5.603], [1.812, 9.856, 10.483], [1.124, 1.044, 12.529], [0.9, 5.006, 5.305], [4.875, 9.447, 10.193], [0.652, 9.392, 9.484], [7.782, 8.034, 10.1], [9.081, 7.892, 12.529], [4.967, 3.49, 5.91], [1.839, 7.519, 5.815], [1.223, 8.351, 13.371], [8.409, 1.913, 5.787], [7.998, 6.759, 7.662], [3.024, 1.074, 8.149], [6.306, 5.05, 22.229], [7.417, 3.3, 21.938], [4.449, -0.0, 19.589], [10.139, 10.298, 21.741], [8.55, 1.626, 16.154], [7.748, 1.551, 23.752], [5.528, 9.664, 15.664], [4.939, 1.547, 23.704], [10.138, 3.293, 21.737], [3.641, 10.297, 23.327], [3.451, 5.053, 19.978], [2.169, 10.296, 21.935], [7.419, 10.302, 21.939], [1.925, 8.756, 18.132], [1.054, 1.547, 22.218], [0.785, 5.082, 20.068], [1.056, 8.547, 22.22], [2.497, 8.548, 23.75], [2.496, 1.55, 23.744], [8.894, 3.297, 23.325], [1.056, 5.046, 22.219], [10.227, 3.154, 19.676], [3.568, 1.737, 19.827], [8.76, 1.778, 19.357], [6.306, 8.551, 22.227], [8.0, -0.102, 18.156], [9.87, 6.813, 19.678], [6.151, 1.453, 20.15], [4.89, 10.3, 21.744], [4.412, 7.011, 19.648], [2.127, 5.116, 18.398], [8.893, 10.3, 23.327], [7.75, 5.048, 23.755], [9.027, 10.116, 16.105], [10.191, 1.548, 23.697], [4.94, 5.049, 23.703], [2.168, 6.797, 21.937], [6.303, 1.55, 22.228], [10.023, 6.894, 14.72], [4.716, 5.432, 15.49], [3.642, 6.796, 23.329], [3.639, 3.297, 23.328], [9.812, 10.387, 19.564], [10.136, 6.796, 21.737], [4.94, 8.547, 23.7], [2.886, 6.893, 18.238], [2.497, 5.047, 23.749], [9.372, 2.507, 13.39], [8.761, 8.64, 19.863], [8.896, 6.798, 23.328], [7.75, 8.554, 23.754], [0.103, 10.135, 15.074], [4.692, 3.325, 19.634], [0.795, 3.454, 18.0], [4.888, 6.798, 21.744], [10.192, 5.045, 23.694], [4.888, 3.298, 21.745], [2.169, 3.299, 21.932], [10.192, 8.543, 23.696], [4.726, 2.477, 15.463], [0.742, 8.387, 19.944], [3.395, 8.694, 19.933], [5.937, 8.6, 20.006], [7.277, 8.474, 18.472], [0.665, 1.416, 20.132], [7.418, 6.801, 21.944], [4.186, 0.58, 16.173], [9.29, 6.249, 16.341], [2.923, 10.345, 14.864], [8.822, 4.514, 19.353], [5.594, 0.722, 17.916], [6.037, 5.172, 19.944], [6.452, 9.002, 14.371], [7.275, 4.92, 18.657], [2.32, 4.345, 16.133], [5.897, 6.46, 16.21], [4.117, 7.599, 11.896], [1.577, 9.269, 14.84], [4.047, 4.147, 17.869], [6.547, 3.228, 18.358], [3.454, 9.972, 17.825], [7.216, 5.397, 16.856], [1.541, 2.764, 16.545], [0.186, 6.356, 17.838], [5.568, 7.294, 17.763], [0.213, 9.987, 17.883], [7.107, 1.495, 18.588], [0.373, 6.102, 12.314], [9.417, 2.741, 15.121], [2.748, 1.742, 17.085], [7.991, 9.736, 14.504], [1.762, 8.242, 16.241], [4.091, 3.925, 16.101], [9.364, 4.349, 15.77], [0.609, 2.256, 15.242], [7.986, 6.628, 18.875]]}, "run_times": ["melt and quench of 2 cells with the learned potential PET-MAD, 64 runs (168 atoms): 2,081 to 5,471 s each on 4 vCPUs (AMD EPYC, Intel Xeon).", "r²SCAN relaxation, 127 runs (168 atoms): 105 to 749 s each on 16 vCPUs (AMD EPYC, Intel Xeon).", "HSE06 single point, 4 runs (168 atoms): 431 to 1,491 s each on 16 vCPUs (AMD EPYC, Intel Xeon)."]}